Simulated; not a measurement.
{"material": "amorphous Hf₀.₈Mg₀.₂O₁.₈ on Si", "family": "amorphous insulators on silicon, germanium and other cubic channels", "design": {"channel": "Si", "host": "Hf", "guest": "Mg", "share": 0.2, "nitrogen": 0}, "what": "band alignment of amorphous Hf₀.₈Mg₀.₂O₁.₈ and Si(001), as the mean of 10 stacks", "method": "A stack is periodic, with two abrupt interfaces on Si(001), and has no native oxide, interlayer, hydrogen or fixed charge. The insulator has just enough extra anions to take the electrons of the faces' cut bonds. The insulator was melted and quenched between the faces by the learned potential PET-MAD, with every mass set to 25 u, under restraints that keep the channel whole, its back bonds free of anions, the anions apart and the film unpolarised. Then r²SCAN relaxed it for up to about eight steps at one k-point, with the channel's inner planes held, and lined up the two sides by the potentials at their atoms. The insulator's edges are medians over 6 cells of the glass alone, which PET-MAD quenched and r²SCAN relaxed. They are from PBE0 with 1/ε∞ of exact exchange, in one snapshot of PET-MAD's zero-point and 300 K vibrations. The channel's edges are HSE06's at r²SCAN's lattice, with the valence edge raised as spin–orbit coupling raises r²SCAN's. The code is our DFT code, but for the channel's lattice and spin–orbit shift and the glass's ε∞, which are VASP's. The optical permittivity is from r²SCAN in VASP.", "check_against_measurements": {"summary": "This method failed its check, against internal photoemission from one group on 12 channels and photoemission from seven groups on silicon. Between channels, a change in the insulator's conduction edge over the channel's valence edge was 0.68 eV off (root mean square), where 0.5 was allowed and predicting no change gives 0.70. A change of insulator was 0.69 eV off for electrons, against 0.64, and 0.87 for holes, against 0.92. Without silica, both were about twice as far off as predicting no change. Against internal photoemission, the conduction edges of insulators other than silica lay 0.5 eV too low on silicon, on average, and 0.5 eV too high on germanium. Barriers for holes were 0.7 eV too high on average, and Al₂O₃'s and HfO₂'s on silicon 0.9 to 2.3 eV too high. Nine of the alloy channels weren't compared, SiGe among them. The channel's gap, which the barrier for electrons subtracts, is unchecked, as are the density, the permittivity and the bonds.", "properties": {}}, "caveats": ["The potential feels no long-range field, and it sets where the ions near the interface end up, and so the interface's dipole. Melting eight pairs again in r²SCAN moved their mean barriers by up to 0.7 eV, and the standard errors leave that out.", "A stack has a gap if r²SCAN gives it over 0.3 eV at its one k-point. The others are averaged in, and the mean is unsound if they are the majority.", "By our own rule, a cell is partly crystallised if its cations' strongest Bragg peak is over half a perfect crystal's. Glassy ones have 0.15 to 0.4 of it, and some lie between.", "The hybrid's gaps of these glasses can miss those of real films by about 2 eV either way. Silica's is 9.9 eV against a measured 8.9 (Afanas'ev and Stesmans, 2000)."], "against_photoemission": "This very pair wasn't compared. In the check's HfO₂ on Si, the insulator's conduction edge over the channel's valence edge is 0.65 eV below the median of 3 series of measurements (whose values span 0.1 eV), and the barrier for holes is 1.12 eV above the median of 6 series of measurements (whose values span 0.6 eV). In the check's Hf₀.₉Si₀.₁O₂ on Si, the insulator's conduction edge over the channel's valence edge is 0.25 eV below one group's measured value, and the barrier for holes is 0.63 eV above one group's measured value. This design may miss by another amount.", "percent_of_stacks_with_a_gap": 90.0, "channel_gap_ev": 1.117, "values": {"electron_barrier_ev": 1.671, "hole_barrier_ev": 3.401, "insulator_gap_ev": 6.188, "density_g_cm3": 8.253, "optical_permittivity": 3.931}, "standard_errors_of_sampling": {"electron_barrier_ev": 0.099, "hole_barrier_ev": 0.091, "insulator_gap_ev": 0.118, "density_g_cm3": 0.106, "optical_permittivity": 0.052}, "standard_deviation_between_stacks_ev": 0.224, "with_the_glass_edges_from": {"r2scan": {"electron_barrier_ev": 1.057, "hole_barrier_ev": 2.432}, "hse06": {"electron_barrier_ev": 1.412, "hole_barrier_ev": 3.145}, "dielectric_dependent_pbe0_at_rest": {"electron_barrier_ev": 1.774, "hole_barrier_ev": 3.587}}, "partly_crystallised_but_counted_with_the_rest": {"stacks": "1 of 10", "cells_of_the_glass": "1 of 6"}, "definitions": "The barrier for holes is the channel's valence edge less the insulator's, and that for electrons is the insulator's conduction edge less the channel's. By our own rule, the glass's valence edge passes over one filled level for every 20 anions, which in oxides usually puts it 0.2 to 0.7 eV under the highest, and with nitrogen can put it further. Its conduction edge passes over up to as many empty levels that are spread over fewer than ten atoms.", "run_times": ["r²SCAN and HSE06 on the channel's crystal in our DFT code (8 atoms): 26 s on 16 vCPUs (Intel Xeon).", "melt, quench and vibrations of the glass with PET-MAD, 6 runs (98 atoms): 1,162 to 2,651 s each on 4 vCPUs (AMD EPYC, Intel Xeon).", "r²SCAN relaxation of the glass in our DFT code, 6 runs (98 atoms): 187 to 298 s each on 16 vCPUs (AMD EPYC).", "levels of the glass in our DFT code, once with HSE06 and twice with dielectric-dependent PBE0, 6 runs (98 atoms): 358 to 426 s each on 16 vCPUs (AMD EPYC).", "melt and quench of the insulator on the channel with PET-MAD, 10 runs (216 atoms): 717 to 1,215 s each on 16 vCPUs (AMD EPYC, Intel Xeon).", "r²SCAN relaxation of the stack in our DFT code, 10 runs (216 atoms): 126 to 201 s each on 16 vCPUs (AMD EPYC, Intel Xeon)."]}